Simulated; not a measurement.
{"formula": "Sr2YPtO6", "space_group": "P2_1/c", "property": "relaxed structure and formation energy", "method": {"name": "r²SCAN", "program": "our DFT code", "known_error": "On oxides and halides in our tests, it missed measured formation enthalpies by 0.07 eV per atom and volumes by 1% on average. Its competing phases and elements may have used any of our builds. Put on one zero, their energies agreed within 0.13 meV per atom in nine of ten, but about one magnetic run in fifty ended in another state."}, "notes": ["A learned potential took the relaxation's first steps, and DFT finished it. No distortion of lower symmetry was looked for, except any that an order of spins or orbitals brings, so the crystal may be unstable against one.", "The values with spin–orbit coupling rest on a further run, with no atom moved and the spins started along c. All the others leave it out. In our tests on six compounds, our DFT code and VASP differed by 0.01 eV per atom on average in the coupling's effect on the formation energy.", "The hull is built from a list of measured and predicted phases of these elements, in the same method. Most of those were relaxed by a learned potential and then loosely by DFT, which in a few left the potential's cell as it was.", "In our tests the cohesive energies of 22 transition metals missed by 0.4 eV per atom on average, and a compound carries its elements' errors in proportion.", "The states at the Fermi level are averaged over about 0.1 eV.", "A label such as O1 counts that element's sites, in the structure's order.", "The formation energy is relative to fcc Sr (ferromagnetic in r²SCAN, unlike the real metal; the moments lower that metal by about 8 meV per Sr atom), hcp Y (ferromagnetic in r²SCAN, unlike the real metal; the moments lower that metal by about 40 meV per Y atom), fcc Pt and O₂ molecules.", "Our list of phases has no other structure of this formula, so none was compared.", "Without a U, r²SCAN can turn an insulating oxide or halide with moments into a metal.", "r²SCAN can give a metal moments that are too large, or that the real one lacks, and can choose the wrong order."], "caution": "Some of these results are doubtful; see the notes after them.", "values": {"formation_energy_eV_per_atom": -2.485, "energy_above_hull_meV_per_atom": 0, "cohesive_energy_eV_per_atom": 5.53, "band_gap_eV": 0.0, "states_at_fermi_level_per_eV_per_atom": 0.46, "unenhanced_sommerfeld_coefficient_mJ_per_K2_per_mol_of_atoms": 1.09, "density_g_per_cm3": 6.69, "volume_Å3_per_atom": 13.78, "magnetic_order": "ferromagnetic", "kind_of_order_is_decided_in_this_method": true, "net_moment_μB_per_formula_unit": 1.0, "formation_energy_with_spin_orbit_eV_per_atom": -2.506, "band_gap_with_spin_orbit_eV": 0.0, "dimensions_of_bonding": 3, "is_polar": false, "nearest_neighbours_Å": {"Pt–O": 1.98, "Y–O": 2.2, "Sr–O": 2.55}, "neighbours": {"Sr": "10 O at 2.55 to 3.27 Å [2 more O at 3.43 to 3.46 Å]", "Y": "6 O (4 at 2.20 and 2 at 2.21 Å) [YO₆ octahedron]", "Pt": "6 O at 1.98 Å [PtO₆ octahedron]", "O1": "1 Pt at 1.98 Å, 1 Y at 2.20 Å and 4 Sr (2 at 2.55 to 2.66 and 2 at 3.23 to 3.27 Å)", "O2": "1 Pt at 1.98 Å, 1 Y at 2.20 Å and 3 Sr (1 at 2.56, 1 at 2.78 and 1 at 2.91 Å)", "O3": "1 Pt at 1.98 Å, 1 Y at 2.21 Å and 3 Sr (1 at 2.56, 1 at 2.79 and 1 at 2.86 Å)"}, "shortest_distances_of_other_pairs_Å": {"Sr–Pt": 3.39, "Sr–Y": 3.4}, "lowest_mixture_of_other_formulas": [{"formula": "Sr4PtO6", "space_group": "R-3c", "share_of_atoms": 0.412, "formation_energy_eV_per_atom": -2.488, "structure_is_from": "the Materials Project"}, {"formula": "Y2Pt2O7", "space_group": "Fd-3m", "share_of_atoms": 0.344, "formation_energy_eV_per_atom": -2.247, "structure_is_from": "the Materials Project"}, {"formula": "SrO2", "space_group": "C2/c", "share_of_atoms": 0.15, "formation_energy_eV_per_atom": -2.097, "structure_is_from": "OQMD"}, {"formula": "Y2O3", "space_group": "Ia-3", "share_of_atoms": 0.094, "formation_energy_eV_per_atom": -3.871, "structure_is_from": "the Materials Project"}], "energy_above_that_mixture_meV_per_atom": -8}, "structure": {"cell": {"a": 5.785, "b": 5.818, "c": 9.995, "beta": 124.99}, "sites": [["Sr", "4e", 0.2585, 0.0339, 0.7508], ["Y", "2a", 0, 0, 0], ["Pt", "2d", 0.5, 0, 0.5], ["O", "4e", 0.1941, 0.0161, 0.2644], ["O", "4e", 0.2666, 0.7023, 0.0371], ["O", "4e", 0.3392, 0.2284, 0.0381]], "relaxed_in": "r²SCAN", "before_relaxation": {"source": "a calculated one from the Alexandria database", "space_group": "P2_1/c", "cell": {"a": 5.834, "b": 5.895, "c": 10.092, "beta": 124.9}, "sites": [["Sr", "4e", 0.2596, 0.0376, 0.7509], ["Y", "2a", 0, 0, 0], ["Pt", "2d", 0.5, 0, 0.5], ["O", "4e", 0.1892, 0.0198, 0.264], ["O", "4e", 0.2653, 0.7002, 0.0392], ["O", "4e", 0.3438, 0.2252, 0.0404]]}}, "notes_on_the_results": {"notes": ["Through its 10 O, Sr shares faces with 2 Sr, 2 Y and 2 Pt, edges with 4 Sr, 2 Y and 2 Pt, and corners with 8 Sr. Through its 6 O, Y shares faces with 4 Sr, edges with 4 Sr, and corners with 6 Pt. Through its 6 O, Pt shares faces with 4 Sr, edges with 4 Sr, and corners with 6 Y.", "The SrO₂ in the mixture lies 9 meV per atom below a measured form, which is in space group I4/mmm (COD 1010114).", "The relaxed crystal is itself among the listed phases, one from Alexandria.", "Its states at the Fermi level have no value with spin–orbit coupling, since the ground state and the further runs with it and without it don't all have the same net moment, which may or may not be the coupling's doing.", "The moments vanish in a run with spin–orbit coupling, so the magnetic order that is given may exist only without it."]}, "run_times": {"relaxation_and_ground_state": ["The learned potential PET-MAD, first guess at the structure, which DFT may not use (20 atoms): 21 s on 4 vCPUs (AMD EPYC).", "Our DFT code, r²SCAN single point, 2 runs (20 atoms): 18 s (96 k-points, light settings) and 21 s (36 k-points, spin-polarised) on 4 vCPUs (AMD EPYC).", "Our DFT code, r²SCAN single point, 15 runs (spin-polarised): from 11 s (20 atoms, 96 k-points, light settings) to 3.6 min (80 atoms, 120 k-points) on 16 vCPUs (AMD EPYC), summing to 12 min.", "Our DFT code, r²SCAN relaxation, 4 runs (spin-polarised): from 23 s (20 atoms, 150 k-points, 4 steps) to 4.2 min (40 atoms, 240 k-points, 3 steps) on 16 vCPUs (AMD EPYC), summing to 8.4 min.", "Our DFT code, r²SCAN single point (40 atoms, 48 k-points, spin-polarised, light settings): 55 s on 16 vCPUs (AMD EPYC).", "Our DFT code, r²SCAN single point with band energies, 2 runs (20 atoms, 480 k-points, spin-polarised): 50 s (bands at 20 k-points) and 75 s (bands at 226 k-points) on 16 vCPUs (AMD EPYC).", "Our DFT code, r²SCAN single point with density of states (20 atoms, 64 k-points, 512-point k-mesh for the density of states, spin-polarised): 31 s on 16 vCPUs (AMD EPYC).", "Our DFT code, r²SCAN+SOC single point with density of states (20 atoms, 64 k-points, 512-point k-mesh for the density of states): 6.1 min on 16 vCPUs (AMD EPYC).", "Our DFT code, r²SCAN+SOC single point with density of states (20 atoms, 64 k-points, 512-point k-mesh for the density of states): 7.0 min on 32 vCPUs (AMD EPYC).", "Our DFT code, r²SCAN+SOC single point with density of states (20 atoms, 64 k-points, 512-point k-mesh for the density of states): 1.7 min on 16 vCPUs (AMD EPYC).", "Together these used 12 vCPU-hours."]}}